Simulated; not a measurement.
{"formula": "Co3(C2O4)(SeO3)2", "space_group": "C2/m", "property": "effective masses", "method": {"name": "r²SCAN+U without spin–orbit coupling or phonons, as the bare bands' conductivity masses, averaged over each edge's carriers at 300 K", "program": "The DFT code and BoltzTraP2 26.3.1"}, "notes": ["A carrier's mass is the harmonic mean over directions.", "The distance to the next band is the least at one k-point, among the states within 0.1 eV of the edge.", "The masses are averaged over magnetic domains.", "The moments are held in their order, which a real crystal may have lost at 300 K. Another order, even of nearly the same energy, can halve or double a heavy mass.", "These masses can depend strongly on the U, and with the same U two codes differed by a quarter in one of our tests. Real carriers in such a crystal may hop as small polarons, which are left out.", "The remaining notes are on the crystal's structure and ground state.", "In our tests on oxides, the gap in r²SCAN with a U missed measured ones by 0.5 eV on average, and was about as often too wide as too narrow.", "r²SCAN+U can choose the wrong magnetic order, or give one to a crystal that really has none."], "caution": "Some of these results are doubtful; see the notes after them.", "values": {"electron_mass_mₑ": 2.8, "electron_masses_by_direction_mₑ": {"at 10° from the normal to the ab plane": 1.8, "at 10° from a": 2.8, "along b": 5.3}, "electron_density_of_states_mass_mₑ": 3.7, "effective_density_of_conduction_states_at_300_K_per_cm3": 1.8e+20, "distance_to_the_next_conduction_band_of_its_spin_eV": 0.02, "hole_mass_mₑ": 6.8, "hole_masses_by_direction_mₑ": {"at 5° from the normal to the bc plane": 4.4, "along b": 7.5, "at 5° from c": 13}, "hole_density_of_states_mass_mₑ": 5.8, "effective_density_of_valence_states_at_300_K_per_cm3": 3.5e+20, "distance_to_the_next_valence_band_of_its_spin_eV": 0.14}, "structure": {"cell": {"a": 9.212, "b": 6.531, "c": 7.819, "beta": 117.24}, "sites": [["Co", "2a", 0, 0, 0], ["Co", "4i", 0.3084, 0, 0.8185], ["C", "4i", 0.043, 0, 0.4345], ["Se", "4i", 0.3414, 0, 0.2575], ["O", "4i", 0.0508, 0, 0.7444], ["O", "4i", 0.1953, 0, 0.516], ["O", "4i", 0.4417, 0, 0.1219], ["O", "8j", 0.197, 0.1882, 0.1528]], "relaxed_in": "r²SCAN+U (U = 2.3 eV on Co)", "starting_structure": "a calculated one from the Materials Project"}, "ground_state": {"method": "r²SCAN+U", "program": "dft", "energy_above_hull_meV_per_atom": 101, "magnetic_order": "antiferromagnetic"}, "notes_on_the_results": {"notes": ["The magnetic cell is twice as large as the crystal's primitive cell. That folds the bands, so the next band can be the same one, brought from another wavevector."], "on_the_method": {"known_error": "We have no test on magnets or on bands as narrow as its holes', whose masses depend strongly on the functional and the U, and whose real carriers often hop as small polarons."}}, "run_times": {"this_property": ["r²SCAN+U single point with band energies, 6 runs (34 atoms, 96 k-points, spin-polarised): from 1.8 min (bands at 71 k-points) to 5.5 min (bands at 297 k-points) on 16 vCPUs, summing to 19 min.", "BoltzTraP2, band interpolation and Boltzmann transport (34 atoms, 16 bands, 588 irreducible k-points): 9 s on 4 vCPUs (Intel Xeon).", "Together these used 5.0 vCPU-hours."]}}